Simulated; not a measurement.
{"formula": "KNa2FeO3", "space_group": "Pnma", "property": "a calculation that gave no result", "of": {"calculation": "magnetocrystalline anisotropy", "settings": {"functional": "r2SCAN", "self-consistent": false}}, "method": {"name": "magnetocrystalline anisotropy, for the crystal as relaxed in r²SCAN+U (U = 2.5 eV on Fe)", "program": "dft"}, "notes": ["The remaining notes are on the crystal's structure and ground state.", "In our tests on oxides, the gap in r²SCAN with a U missed measured ones by 0.5 eV on average, and was about as often too wide as too narrow.", "r²SCAN+U can choose the wrong magnetic order, or give one to a crystal that really has none."], "structure": {"cell": {"a": 6.525, "b": 6.216, "c": 10.149}, "sites": [["K", "4c", 0.1616, 0.25, 0.4649], ["Na", "8d", 0.0104, 0.0088, 0.7691], ["Fe", "4c", 0.1691, 0.25, 0.0106], ["O", "4a", 0, 0, 0], ["O", "4c", 0.282, 0.25, 0.1785], ["O", "4c", 0.3361, 0.25, 0.8624]], "relaxed_in": "r²SCAN+U (U = 2.5 eV on Fe)", "starting_structure": "a measured one from the Crystallography Open Database"}, "ground_state": {"method": "r²SCAN+U", "program": "dft", "energy_above_hull_meV_per_atom": 0, "magnetic_order": "antiferromagnetic"}, "notes_on_the_results": {"notes": ["The anisotropy is not settled, since the spins' response to spin–orbit coupling comes out unstable. An unstable response may be the method's fault, or the calculated collinear order may be no minimum."]}, "run_times": {"this_calculation": ["r²SCAN single point with force-theorem magnetic anisotropy, stopped by an error, 3 runs (28 atoms, 24 k-points, spin-polarised): 67 s to 3.0 min each on 16 vCPUs (AMD EPYC), summing to 6.2 min."]}}